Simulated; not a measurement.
{"formula": "Ba6PtAg3", "space_group": "P2_1/c", "property": "electric field gradients and quadrupole couplings", "method": {"name": "r²SCAN", "program": "dft", "known_error": "These runs use's own PAW data, which differ from the ground state's."}, "notes": ["The gradients are for atoms at rest. Vzz is the tensor's principal value of largest size. A coupling is the size of eQVzz/h, for the isotope's tabulated quadrupole moment Q (Stone, IAEA, INDC(NDS)-0833, 2021). A site's number counts its element's sites in the structure's order.", "Spin–orbit coupling is left out, which can move the gradients at and beside Pt. In our tests it moved some heavy elements' by next to nothing, and Bi's in Bi₂Se₃ by over half.", "We haven't compared a gradient at Pt with measurement, so the known error doesn't cover it."], "caution": "Some of these results are doubtful; see the notes after them.", "values": {"sites": {"Ba1": {"Vzz_1e21_V_per_m2": 3.91, "asymmetry": 0.69, "isotope": "137Ba", "quadrupole_coupling_size_MHz": 22.3, "highest_NQR_line_MHz": 12.0}, "Ba2": {"Vzz_1e21_V_per_m2": -5.71, "asymmetry": 0.61, "isotope": "137Ba", "quadrupole_coupling_size_MHz": 32.6, "highest_NQR_line_MHz": 17.3}, "Ba3": {"Vzz_1e21_V_per_m2": -5.26, "asymmetry": 0.59, "isotope": "137Ba", "quadrupole_coupling_size_MHz": 30.0, "highest_NQR_line_MHz": 15.9}, "Pt": {"Vzz_1e21_V_per_m2": -4.55, "asymmetry": 0.76, "Vzz_axis": "towards a neighbouring Ba"}, "Ag1": {"Vzz_1e21_V_per_m2": 2.35, "asymmetry": 0.26}, "Ag2": {"Vzz_1e21_V_per_m2": -3.47, "asymmetry": 0.81}}}, "structure": {"cell": {"a": 8.072, "b": 8.857, "c": 14.214, "beta": 122.9}, "sites": [["Ba", "4e", 0.0935, 0.0452, 0.2418], ["Ba", "4e", 0.2367, 0.6908, 0.0727], ["Ba", "4e", 0.3813, 0.1718, 0.0663], ["Pt", "2a", 0, 0, 0], ["Ag", "2d", 0.5, 0, 0.5], ["Ag", "4e", 0.3068, 0.1103, 0.757]], "relaxed_in": "r²SCAN", "starting_structure": "a calculated one from the Alexandria database"}, "ground_state": {"method": "r²SCAN", "program": "dft", "energy_above_hull_meV_per_atom": 50, "magnetic_order": "none"}, "notes_on_the_results": {"notes": ["By Löwdin's projections in the DFT code, Pt's d orbitals hold 9.18 electrons, and dxy + dx²−y² − (dxz + dyz)/2 − dz² is −0.01, with z along the axis of Vzz. These counts move charge from anions to cations, so they compare only between sites with like neighbours, and to about 0.03 electron. A positive imbalance makes Vzz more positive, but uneven p orbitals, which aren't counted, often outweigh it.", "The gradient at Pt is what is left of large parts that cancel.", "At Ba1, Ba2, Ba3, Ag1 and Ag2, a coarser mesh of k-points may change the gradient by up to a quarter, or by 0.04 × 10²¹ V/m² where it is small.", "Where the asymmetry is near 1, Vzz's sign and axis say little."]}, "run_times": {"this_property": ["r²SCAN single point with electric field gradients (20 atoms, 240 k-points): 50 s on 16 vCPUs (Intel Xeon).", "r²SCAN single point with electric field gradients on a coarser k-mesh as a check (20 atoms, 120 k-points): 56 s on 16 vCPUs (Intel Xeon).", "r²SCAN single point (20 atoms, 120 k-points): 38 s on 16 vCPUs (AMD EPYC).", "Together these used 38 vCPU-minutes."]}}